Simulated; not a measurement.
{"formula": "La2O2Te", "space_group": "I4/mmm", "property": "point defect", "of": {"defect": "interstitial H"}, "method": {"name": "HSE06 supercell at one k-point, with the atoms held where r²SCAN left them after a search in PBEsol, and corrected for its size", "program": "VASP 6.6.1, with our DFT code for the band gap and the permittivities, and pydefect 0.10.1 for the correction", "known_error": "Hydrogen's levels were 0.09 eV from measured ones on average in eight semiconductors."}, "notes": ["Charges from +1 to −1 were calculated, in a supercell of 60 atoms whose images lie 11.7 Å apart. There, at one mean-value k-point, away from Γ, VASP relaxed eleven defect structures with PBEsol, and then, with r²SCAN, the best at each charge that the defect held. A relaxation stops, often at its first step in the second functional, once it is predicted to gain under 4 meV more in the first or 8 meV in the second, and that gain is counted. One that runs out of steps may have up to 50 meV left. The size correction (after Kumagai and Oba) uses a static permittivity of 16 to 24 by axis.", "Only its likeliest places were calculated, so a lower one may have been missed. Only the nearest neighbours are listed, so longer bonds may be left out.", "The remaining notes are on the crystal's structure and ground state.", "The gap in r²SCAN is typically 20 to 30% too narrow, by our tests.", "With spin–orbit coupling a gap in r²SCAN is usually too narrow, so it needn't be nearer the real one than the gap without."], "caution": "Some of these results are doubtful; see the notes after them.", "structure": {"cell": {"a": 4.131, "c": 13.159}, "sites": [["La", "4e", 0, 0, 0.3409], ["O", "4d", 0, 0.5, 0.25], ["Te", "2a", 0, 0, 0]], "relaxed_in": "r²SCAN", "starting_structure": "a measured one from the Crystallography Open Database"}, "values": {"host_band_gap_eV": 2.78, "stable_charges": [1, -1], "transition_levels": [{"charges": "+1/-1", "above_valence_band_eV": 1.09, "below_conduction_band_eV": 1.69}]}, "ground_state": {"method": "r²SCAN", "program": "our DFT code", "energy_above_hull_meV_per_atom": 0, "magnetic_order": "none"}, "notes_on_the_results": {"notes": ["VASP then ran HSE06 on four of the defect's structures and on the perfect cell, with the atoms held. Those are the states that were stable in r²SCAN or might become so, and the hybrid hasn't tested any other charge. The valence-band top is the perfect cell's highest level, moved by r²SCAN's step from its k-point to the true top, and the gap of 2.8 eV is HSE06's by our DFT code. These values leave out spin–orbit coupling, which narrows the ground state's gap by 0.19 eV.", "As the Fermi level rises through the gap, the defect's charge goes from +1 to −1. (+1/−1) lies 1.09 eV above the valence-band top and 1.69 eV below the conduction-band bottom. It takes more than one electron at once (negative U), and there the charge 0 lies 0.43 eV higher.", "Counting from the valence-band top, the study from r²SCAN's energies, in the same gap, has (+1/−1) at 1.05 eV.", "At a charge of +1, it has 1 Te at 1.83 Å. At a charge of −1, it has 2 La at 2.07 Å.", "Much of the conduction-band bottom lies on La, whose 4f levels r²SCAN misplaces, so the defect's levels are less sure than usual.", "HSE06 often makes so wide a gap too narrow, by a few tenths of an eV or, in the widest, by over 2 eV, so levels may lie further from one edge or both than is given, and one just inside the true gap may be missed."]}, "run_times": {"this_property": ["Our DFT code, r²SCAN single point (5 atoms, 100 k-points): 5 s on 4 vCPUs (AMD EPYC).", "Our DFT code, HSE06 single point with band energies (5 atoms, 147 k-points, bands at 4 k-points): 54 s on 16 vCPUs (AMD EPYC).", "Our DFT code, r²SCAN single point with band energies (5 atoms, 147 k-points, bands at 4 k-points): 6 s on 4 vCPUs (AMD EPYC).", "Our DFT code, r²SCAN DFPT Γ-point phonons, permittivity and Born charges with their ground state (5 atoms, 147 k-points, further k-points of its own for the field's response): 46 s on 4 vCPUs (AMD EPYC).", "pydefect, finite-size charge corrections, 17 runs: 2 s each on 4 vCPUs, summing to 34 s.", "Its runs, timed or not, include those on the perfect crystal, and the semilocal search for the defect's structures."]}}